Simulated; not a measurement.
{"film": "amorphous ZnSnO₃", "gas": "H₂O", "bond": "Sn–O", "reaction": "Sn–O + H₂O → Sn–OH + H–O", "method": "Plane-wave PAW DFT in VASP 6.6.1, at Γ, in fixed periodic cells with one molecule and no spin. The learned potential PET-MAD, with D3(BJ), proposed paths from each bond's roomiest sides, chose the bonds that DFT repeats, and chose the optimiser's steps. r²SCAN+rVV10 converged every minimum and saddle on its own forces at 400 eV, and relaxed down both sides of each saddle. Vibrations, and the energies that an outcome or a doubt quotes, are also at those settings. The other energies are single points at those structures, at 600 eV and with harder PAW datasets for most non-metals, in r²SCAN+rVV10, r²SCAN, rev-vdW-DF2 and PBE0-D3(BJ), of which the last three may prefer other structures. The top and the products were also tried as a triplet and with opposed spins, in r²SCAN+rVV10.", "cells": "The film is modelled by 6 periodic cells, with no surface, which were chosen from 8 for a low energy and a wide gap. First the learned potential PET-MAD-S 1.6 quenched them from the melt at a median of about 60 K/ps, with springs to keep hot anions from pairing. r²SCAN, in an earlier build of our DFT code, then aged each by keeping whichever of over 100 local disturbances lowered it, and r²SCAN+rVV10 relaxed it to zero stress. This record uses 2 of them, with their atoms relaxed again in VASP.", "atoms_in_a_cell": {"O": 63, "Sn": 21, "Zn": 21}, "check_against_measurements": "These reactions missed our check against the literature, which is thin, and covers only H₂O and H₂ at Si–O, Ge–O, Si–Si and Si–N. With zero-point energies, r²SCAN+rVV10's lowest energies of reaction were 0.5 to 1.6 eV under four measured enthalpies, in silica, a sodium silicate and amorphous silicon, with one sign right. That mean error of 1.1 eV, or 530% of their size, misses both our first mark of 35% and the looser 0.3 eV that replaced it. Looking afterwards, we found each measured value between our lowest and typical ones, so these quickly made cells' most strained bonds are probably weaker than those that such measurements see. Only two of three measured orders were right, as H₂ came out harder to free from silicon than from its nitride. Two barriers met their mark of 25% on average, which says little: H₂'s release from silicon was 36% too high, and SiO₂'s typical barrier for H₂O matched a value that a model only extrapolates from the growth of cracks.", "known_errors": "In 14 such reactions of small molecules, all four functionals put the top too low against CCSD(T), by 0.16 to 0.23 eV on average (12 to 18%). So their agreement doesn't bound the error, and a rate may be 10³ to 10⁴ times too high at 25 °C, though tunnelling would raise the true one. Their energies of reaction were 0.03 to 0.05 eV off (4 to 8%). At 26 bonds in films, none of them a sulphide or selenide, our second DFT code agreed in r²SCAN+rVV10 to about 0.01 eV (1 to 2%). So did a 2×2×2 mesh, but for In₂O₃ and silicon's Si–Si, where it was 0.05 to 0.08 eV higher (3 to 13%). The search can miss the molecule's lowest pose near a bond, which leaves a barrier too low. The rest is by the learned potential. In a cell twice as wide, tops moved by 0.05 eV on average (3%) and products by 0.08 eV (13%), mostly down. The choice of random bonds leaves a typical value unsure by about 0.2 eV (11% of a top, and 27% of an energy of reaction), and a lowest value depends on these cells' few most strained bonds. The search is less sure in a film with a metal. In three of six such cases, twice the effort found a top or products 0.3 to 0.4 eV lower (about half the lowest values' mean size). It moved medians by up to 0.4 eV (45% of their mean size) for H₂O, and by up to 1.9 eV (160%) for HBr in Al₂O₃, so a large molecule's typical values in a dense film mean little.", "definitions": "The molecule H–Y splits across one of the film's bonds M–X, to give M–Y and X–H. Here M is Sn, X is O, and Y is the molecule's O. At a metal, Y usually ends among several cations, of which M is only one and needn't be the nearest, so a film's different bonds can give much the same products. Energies over the free gas include the strain of making room in a cell of fixed volume, which a surface would spare, and which can outweigh the bonds' own energies in a dense film or for a large molecule. The molecule reacts alone, inside the film. A second molecule, a surface, a charge or a radical can lower the barrier greatly. Other reactions, as where H goes to an atom that isn't bonded to M, weren't searched, and may be easier or end lower. These products too may lie lower once they have moved further apart. The top is the path's highest saddle, and the barrier counts from the lowest minimum found before it, which is usually the intact molecule near the bond or bound to M. Its way through the film to that minimum isn't included, and may be the slower step. The potential also proposed other forms of the molecule and of the products near the path's two ends, and the ways between those and the path weren't followed. The energy of reaction is that of the products' lowest form found. Where the film relaxed lower once the gas was taken away, energies count from that. Rates are for one bond, by harmonic transition-state theory, with no tunnelling or back reaction. Only the molecule, M, X and X's own H vibrate, none more softly than 60 cm⁻¹. A prefactor goes with the barrier as given, and so holds the zero-point term. The rate at 1 bar is the rate once there times the chance that a molecule is there, in equilibrium with an ideal gas, and free energies have each gas at 1 bar. The film needn't last at these temperatures.", "search": "The cells have 237 such bonds. The potential searched 16 at random, and 16 more whose tops or products were their cell's lowest in a quicker look at the rest. At the random ones it found a saddle at 7, other bonds reacting too or instead at 4, products that didn't last at 3 and the molecule falling apart once it was put there at 2. Those counts aren't DFT's. At each bond with a barrier the potential then tried eight more poses of the intact molecule, and any in which the film had moved far or settled was passed over. DFT relaxed the lowest if it looked likely to add at least 0.08 eV and a tenth to the barrier, beyond any lasting change of the film at the path's start. ", "summary_eV": {"the lowest top over the free gas": {"r²SCAN+rVV10": 0.23, "r²SCAN": 0.51, "rev-vdW-DF2": 0.54, "PBE0-D3(BJ)": 0.31, "note": "Of the 5 bonds studied, the molecule falls apart with no barrier once it's put there at 1 and falls apart from a start with the bond already open at 1. The lowest start from which it falls apart lies about 1.6 eV over the free gas, in r²SCAN+rVV10. M and X stay bonded."}, "the barrier at the bond with the lowest top": {"r²SCAN+rVV10": 0.76, "r²SCAN": 0.76, "rev-vdW-DF2": 0.71, "PBE0-D3(BJ)": 0.77, "note": "Of the 5 bonds studied, the molecule falls apart with no barrier once it's put there at 1 and falls apart from a start with the bond already open at 1. M and X stay bonded."}, "the lowest energy of reaction": {"r²SCAN+rVV10": -0.42, "r²SCAN": -0.1, "rev-vdW-DF2": -0.21, "PBE0-D3(BJ)": -0.15, "note": "M and X stay bonded."}, "a typical top over the free gas": {"note": "Of the 2 typical bonds studied, the molecule falls apart with no barrier once it's put there at 1 and falls apart from a start with the bond already open at 1."}, "a typical barrier": {"note": "None is given at a metal, where it would mostly measure dragging a bound molecule from another cation to a crowded bond."}, "a typical energy of reaction": {"r²SCAN+rVV10": 0.85, "r²SCAN": 1.15, "rev-vdW-DF2": 1.09, "PBE0-D3(BJ)": 1.09, "note": "It's over 2 bonds. The potential found a path of this reaction's own at only 9 of 16 random bonds. M and X stay bonded at 2 of them."}}, "methods_agree_on": {"the sign of the lowest energy of reaction": true, "the sign of a typical energy of reaction": true, "the order of the bonds' tops": true, "the order of their energies of reaction": false}, "bonds": [{"cell": 1, "atoms_M_and_X": [64, 33], "chosen_for": "being typical", "no_result": "r²SCAN+rVV10 gave no result here. The search hadn't ended after 66 DFT calculations."}, {"cell": 1, "atoms_M_and_X": [73, 15], "chosen_for": "a low top", "no_result": "r²SCAN+rVV10 gave no result here. The products fell back."}, {"cell": 1, "atoms_M_and_X": [75, 36], "chosen_for": "being typical", "outcome": "Once put beside the bond, the molecule falls apart with no barrier. It was let go from a structure that the potential had relaxed with the molecule held together, which is no minimum, and which r²SCAN+rVV10 at 400 eV puts about 1.6 eV over the free gas. The products' lowest form is 0.42 eV under the path's own end. M and X stay bonded in the products.", "over_the_free_gas_and_the_bare_film_eV": {"products": {"r²SCAN+rVV10": 0.57, "r²SCAN": 0.89, "rev-vdW-DF2": 0.68, "PBE0-D3(BJ)": 0.93}}, "r²SCAN+rVV10": {"zero-point_energies_to_add_eV": {"products": 0.12}, "bare_film": {"M's_neighbours_Å": "O 2.03, O 2.04, O 2.09, O 2.09, O 2.10, O 2.14", "X's_neighbours_Å": "Zn 1.91, Sn 2.03, Sn 2.06", "angles_at_X_from_M_degrees": [106, 128], "distances_Å": {"M–X": 2.03}, "Bader_charges": {"M": 2.54, "X": -1.28}, "gap_at_Γ_eV": {"r²SCAN+rVV10": 1.24, "PBE0-D3(BJ)": 3.16}}, "products": {"distances_Å": {"M–X": 2.2, "M–Y": 2.29, "Y–H": 2.28, "X–H": 1.02}, "Bader_charges": {"M": 2.54, "X": -1.32, "Y": -1.27, "H": 0.65}, "Y's_neighbours_Å": "H 1.00, Zn 1.99, Zn 2.07, Sn 2.29", "other_bonds_changed": {"made": {"O–Zn": 3, "O–Sn": 1, "Zn–O(Y)": 2}, "parted": {"O–Zn": 3, "O(X)–Zn": 1}}, "gap_at_Γ_eV": {"r²SCAN+rVV10": 1.15, "PBE0-D3(BJ)": 3.06}}, "atoms_about_M_in_the_products_Å": "Sn(M) 0.00 0.00 0.00; O 1.85 -0.52 0.69; O 0.93 1.72 -0.63; O -0.76 -1.22 1.52; O -2.12 0.41 -0.13; O(X) -0.60 0.23 -2.11; O(Y) 0.73 -1.72 -1.31; O -0.48 1.35 1.87; H 0.04 -2.24 -1.81; H(H) -0.19 -0.32 -2.86; Sn -2.61 -0.17 -2.09; Sn 0.10 2.63 -2.20; Zn 1.72 -3.15 -0.34; O 3.10 -0.16 -1.99; O -0.13 -3.88 0.07; Zn 2.00 -1.75 -2.95; O 0.18 -1.06 -4.11; O -0.55 1.96 -3.96; O -0.69 -3.38 -2.91; O 2.85 -3.44 -2.00; O -2.74 -1.33 -3.83; Sn 0.39 0.58 -5.31", "rates": {"25 °C": {"free_energy_of_reaction_eV": 1.15}, "400 °C": {"free_energy_of_reaction_eV": 1.82}, "900 °C": {"free_energy_of_reaction_eV": 2.69}}}}, {"cell": 1, "atoms_M_and_X": [81, 14], "chosen_for": "low products", "outcome": "The path has one saddle. The products' lowest form is 0.14 eV under the path's own end. M and X stay bonded in the products.", "over_the_free_gas_and_the_bare_film_eV": {"before the top": {"r²SCAN+rVV10": -0.59, "r²SCAN": -0.28, "rev-vdW-DF2": -0.43, "PBE0-D3(BJ)": -0.36}, "top": {"r²SCAN+rVV10": 0.99, "r²SCAN": 1.32, "rev-vdW-DF2": 1.06, "PBE0-D3(BJ)": 1.37}, "products": {"r²SCAN+rVV10": -0.42, "r²SCAN": -0.1, "rev-vdW-DF2": -0.21, "PBE0-D3(BJ)": -0.15}}, "barrier_eV": {"r²SCAN+rVV10": 1.59, "r²SCAN": 1.6, "rev-vdW-DF2": 1.49, "PBE0-D3(BJ)": 1.72}, "r²SCAN+rVV10": {"zero-point_energies_to_add_eV": {"before the top": 0.14, "top": 0.0, "products": 0.08}, "top's_imaginary_wavenumber_with_the_rest_of_the_film_held_per_cm": 683, "bare_film": {"M's_neighbours_Å": "O 2.02, O 2.03, O 2.05, O 2.12, O 2.15, O 2.29", "X's_neighbours_Å": "Zn 1.98, Zn 1.99, Sn 2.05, Sn 2.29", "angles_at_X_from_M_degrees": [97, 102, 133], "distances_Å": {"M–X": 2.29}, "Bader_charges": {"M": 2.55, "X": -1.26}, "gap_at_Γ_eV": {"r²SCAN+rVV10": 1.24, "PBE0-D3(BJ)": 3.16}}, "before the top": {"distances_Å": {"M–X": 2.21, "M–Y": 2.5, "Y–H": 0.99, "X–H": 3.36}, "Bader_charges": {"M": 2.56, "X": -1.26, "Y": -1.34, "H": 0.67}, "Y's_neighbours_Å": "H 0.99, H 0.99, Sn 2.50", "gap_at_Γ_eV": {"r²SCAN+rVV10": 1.2, "PBE0-D3(BJ)": 3.11}}, "top": {"distances_Å": {"M–X": 2.29, "M–Y": 2.27, "Y–H": 1.23, "X–H": 1.18}, "Bader_charges": {"M": 2.56, "X": -1.3, "Y": -1.31, "H": 0.59}, "other_bonds_changed": {"made": {"O–Sn": 1}, "parted": {"O(X)–Zn": 1}}, "gap_at_Γ_eV": {"r²SCAN+rVV10": 1.25, "PBE0-D3(BJ)": 3.12}}, "products": {"distances_Å": {"M–X": 2.26, "M–Y": 2.15, "Y–H": 3.22, "X–H": 1.07}, "Bader_charges": {"M": 2.55, "X": -1.33, "Y": -1.3, "H": 0.64}, "Y's_neighbours_Å": "H 0.98, Zn 2.06, Sn 2.15, Zn 2.18", "other_bonds_changed": {"made": {"O–Sn": 2, "O–Zn": 2, "Zn–O(Y)": 1}, "parted": {"O–Sn(M)": 1}}, "gap_at_Γ_eV": {"r²SCAN+rVV10": 1.34, "PBE0-D3(BJ)": 3.25}}, "atoms_about_M_at_the_top_Å": "Sn(M) 0.00 0.00 0.00; O 0.62 0.98 1.67; O 1.00 -1.05 -1.43; O -1.25 1.47 -0.63; O 0.10 -1.97 0.89; H(H) -2.18 -0.61 0.11; O(Y) -1.86 -0.29 1.26; O(X) -1.84 -0.98 -0.95; O 1.30 1.51 -1.19; H -2.26 0.50 1.68; Zn -1.85 -2.50 1.07; Zn -3.19 0.83 -0.87; O -2.08 2.46 2.10; Sn -2.32 -1.09 -2.95; O -0.85 -3.31 -1.98; O -4.37 0.72 0.73; O -3.86 0.14 -2.47; O -2.99 -3.50 -0.20; O -3.33 -2.39 2.31", "rates": {"25 °C": {"log10_prefactor_per_s": 15.1, "log10_rate_once_there_per_s": -11.7, "log10_rate_at_1_bar_per_s": -12.0, "its_range_over_the_methods": [-18.0, -12.0], "free_energy_of_reaction_eV": 0.12}, "400 °C": {"log10_prefactor_per_s": 14.1, "log10_rate_once_there_per_s": 2.2, "log10_rate_at_1_bar_per_s": -2.7, "its_range_over_the_methods": [-5.5, -2.7], "free_energy_of_reaction_eV": 0.79}, "900 °C": {"log10_prefactor_per_s": 13.8, "log10_rate_once_there_per_s": 7.0, "log10_rate_at_1_bar_per_s": 0.6, "its_range_over_the_methods": [-1.0, 0.6], "free_energy_of_reaction_eV": 1.64}}}}, {"cell": 1, "atoms_M_and_X": [83, 43], "chosen_for": "being typical", "outcome": "With the bond already open, the molecule falls apart. It was let go from a structure that the potential had relaxed with the molecule held together, which is no minimum, and which r²SCAN+rVV10 at 400 eV puts about 2.1 eV over the free gas. The products' lowest form is 0.16 eV under the path's own end. M and X stay bonded in the products.", "over_the_free_gas_and_the_bare_film_eV": {"products": {"r²SCAN+rVV10": 1.12, "r²SCAN": 1.41, "rev-vdW-DF2": 1.5, "PBE0-D3(BJ)": 1.25}}, "r²SCAN+rVV10": {"zero-point_energies_to_add_eV": {"products": 0.14}, "bare_film": {"M's_neighbours_Å": "O 2.00, O 2.01, O 2.06, O 2.12, O 2.13, O 2.16", "X's_neighbours_Å": "Zn 1.90, Sn 2.09, Sn 2.13", "angles_at_X_from_M_degrees": [102, 134], "distances_Å": {"M–X": 2.13}, "Bader_charges": {"M": 2.53, "X": -1.28}, "gap_at_Γ_eV": {"r²SCAN+rVV10": 1.24, "PBE0-D3(BJ)": 3.16}}, "products": {"distances_Å": {"M–X": 2.38, "M–Y": 2.01, "Y–H": 3.31, "X–H": 1.0}, "Bader_charges": {"M": 2.53, "X": -1.3, "Y": -1.32, "H": 0.63}, "Y's_neighbours_Å": "H 1.00, Sn 2.01, Zn 2.26, Sn 2.38", "other_bonds_changed": {"made": {"O–Sn": 1, "O–Zn": 3, "Sn–O(Y)": 1}, "parted": {"O–Sn": 1, "O–Zn": 1, "O–Sn(M)": 1}}, "gap_at_Γ_eV": {"r²SCAN+rVV10": 0.98, "PBE0-D3(BJ)": 2.84}}, "atoms_about_M_in_the_products_Å": "Sn(M) 0.00 0.00 0.00; O -0.46 1.69 -0.97; O -0.18 -1.68 1.08; O(Y) 1.98 0.35 -0.06; O -1.80 0.33 0.92; O -0.14 -1.16 -1.69; O(X) 0.73 0.96 2.05; H 2.05 1.12 -0.69; H(H) 0.30 0.46 2.79; Zn -2.03 2.12 0.20; Sn -1.64 -1.17 2.43; O 2.97 -1.35 1.36; O 2.27 2.26 -1.60; Sn 2.86 0.45 2.15; Zn 3.30 -1.43 -0.51; O 2.92 -0.85 -2.29; O 1.38 3.58 0.99; Zn 1.00 2.77 2.80; O -0.70 -0.37 3.99; O 2.02 -0.65 3.74; O 3.60 2.21 1.38; Zn -2.02 0.97 4.47; O 2.37 1.93 4.04; O -0.19 1.78 5.00; Sn 1.34 0.49 5.28", "rates": {"25 °C": {"free_energy_of_reaction_eV": 1.73}, "400 °C": {"free_energy_of_reaction_eV": 2.41}, "900 °C": {"free_energy_of_reaction_eV": 3.28}}}}, {"cell": 2, "atoms_M_and_X": [69, 25], "chosen_for": "a low top", "outcome": "The path has one saddle. The molecule rests on another atom than M, and the barrier includes its move from there, where it may split more easily. With the rest of the film held, the reacting atoms have no unstable vibration at the top, so their softest stands in for it, and any rate is rougher. The products' lowest form is 0.06 eV under the path's own end.", "over_the_free_gas_and_the_bare_film_eV": {"top": {"r²SCAN+rVV10": 0.29, "r²SCAN": 0.56, "rev-vdW-DF2": 0.74, "PBE0-D3(BJ)": 0.27}, "products": {"r²SCAN+rVV10": -0.13, "r²SCAN": 0.18, "rev-vdW-DF2": 0.1, "PBE0-D3(BJ)": 0.06}}, "r²SCAN+rVV10": {"zero-point_energies_to_add_eV": {"before the top": 0.11, "top": 0.07, "products": 0.11}, "bare_film": {"M's_neighbours_Å": "O 2.00, O 2.01, O 2.02, O 2.03, O 2.09", "X's_neighbours_Å": "Zn 2.00, Sn 2.02, Sn 2.06", "angles_at_X_from_M_degrees": [117, 141], "distances_Å": {"M–X": 2.02}, "Bader_charges": {"M": 2.5, "X": -1.28}, "gap_at_Γ_eV": {"r²SCAN+rVV10": 1.22, "PBE0-D3(BJ)": 3.13}}, "before the top": {"distances_Å": {"M–X": 2.08, "M–Y": 2.93, "Y–H": 0.98, "X–H": 2.29}, "Bader_charges": {"M": 2.53, "X": -1.31, "Y": -1.31, "H": 0.64}, "Y's_neighbours_Å": "H 0.98, H 1.05, Zn 1.94", "other_bonds_changed": {"made": {"O(X)–Zn": 1, "Zn–O(Y)": 1}, "parted": {"O(X)–Zn": 1}}, "gap_at_Γ_eV": {"r²SCAN+rVV10": 1.29, "PBE0-D3(BJ)": 3.22}}, "top": {"distances_Å": {"M–X": 2.71, "M–Y": 3.17, "Y–H": 1.05, "X–H": 1.38}, "Bader_charges": {"M": 2.52, "X": -1.3, "Y": -1.3, "H": 0.64}, "other_bonds_changed": {"made": {"O–Sn(M)": 1, "O(X)–Zn": 1, "Zn–O(Y)": 1}, "parted": {"O(X)–Zn": 1}}, "gap_at_Γ_eV": {"r²SCAN+rVV10": 1.26, "PBE0-D3(BJ)": 3.17}}, "products": {"distances_Å": {"M–X": 3.48, "M–Y": 2.19, "Y–H": 2.28, "X–H": 0.97}, "Bader_charges": {"M": 2.54, "X": -1.31, "Y": -1.33, "H": 0.62}, "Y's_neighbours_Å": "H 1.00, Zn 2.05, Sn 2.19", "other_bonds_changed": {"made": {"O–Zn": 1, "O–Sn(M)": 1, "Zn–O(Y)": 1}, "parted": {"O–Zn": 1, "O(X)–Zn": 1}}, "gap_at_Γ_eV": {"r²SCAN+rVV10": 1.19, "PBE0-D3(BJ)": 3.1}}, "atoms_about_M_at_the_top_Å": "Sn(M) 0.00 0.00 0.00; O 0.66 0.97 1.59; O -0.90 -1.52 -0.90; O -1.34 1.46 -0.40; O 1.37 -1.48 0.38; O 0.98 0.55 -1.76; H(H) -1.88 -1.27 1.41; O(X) -0.73 -1.52 2.12; O(Y) -2.74 -1.37 0.81; Zn 0.06 -0.02 3.22; H -3.45 -0.81 1.13; O -3.47 0.97 1.83; Zn -2.96 -3.28 0.79; O -1.58 -0.23 4.26; Sn -1.77 -2.27 3.70; O -3.96 -3.04 -1.05; O -2.27 -3.99 2.76; O -5.30 -0.94 0.09; O -3.83 -1.63 3.53; O -0.09 -2.92 4.69", "rates": {"25 °C": {"log10_prefactor_per_s": 13.2, "log10_rate_at_1_bar_per_s": -1.3, "its_range_over_the_methods": [-8.9, -0.9], "free_energy_of_reaction_eV": 0.44}, "400 °C": {"log10_prefactor_per_s": 13.1, "log10_rate_at_1_bar_per_s": 1.7, "its_range_over_the_methods": [-1.6, 1.9], "free_energy_of_reaction_eV": 1.08}, "900 °C": {"log10_prefactor_per_s": 13.1, "log10_rate_at_1_bar_per_s": 2.9, "its_range_over_the_methods": [1.0, 3.0], "free_energy_of_reaction_eV": 1.9}}}, "doubts": ["It isn't known whether the film goes back to what it was once the gas is taken away."]}, {"cell": 2, "atoms_M_and_X": [70, 55], "chosen_for": "being typical", "no_result": "r²SCAN+rVV10 gave no result here. The search hadn't ended after 77 DFT calculations."}, {"cell": 2, "atoms_M_and_X": [74, 60], "chosen_for": "a low top", "outcome": "The path has one saddle. M and X stay bonded in the products.", "over_the_free_gas_and_the_bare_film_eV": {"before the top": {"r²SCAN+rVV10": -0.52, "r²SCAN": -0.24, "rev-vdW-DF2": -0.17, "PBE0-D3(BJ)": -0.46}, "top": {"r²SCAN+rVV10": 0.23, "r²SCAN": 0.51, "rev-vdW-DF2": 0.54, "PBE0-D3(BJ)": 0.31}, "products": {"r²SCAN+rVV10": -0.15, "r²SCAN": 0.13, "rev-vdW-DF2": 0.19, "PBE0-D3(BJ)": -0.09}}, "barrier_eV": {"r²SCAN+rVV10": 0.76, "r²SCAN": 0.76, "rev-vdW-DF2": 0.71, "PBE0-D3(BJ)": 0.77}, "r²SCAN+rVV10": {"zero-point_energies_to_add_eV": {"before the top": 0.08, "top": 0.0, "products": 0.11}, "top's_imaginary_wavenumber_with_the_rest_of_the_film_held_per_cm": 796, "bare_film": {"M's_neighbours_Å": "O 1.96, O 1.99, O 2.04, O 2.15, O 2.26, O 2.30", "X's_neighbours_Å": "Sn 1.99, Zn 2.00, Sn 2.15", "angles_at_X_from_M_degrees": [102, 103], "distances_Å": {"M–X": 2.15}, "Bader_charges": {"M": 2.49, "X": -1.27}, "gap_at_Γ_eV": {"r²SCAN+rVV10": 1.22, "PBE0-D3(BJ)": 3.13}}, "before the top": {"distances_Å": {"M–X": 2.1, "M–Y": 2.06, "Y–H": 1.03, "X–H": 2.31}, "Bader_charges": {"M": 2.56, "X": -1.28, "Y": -1.35, "H": 0.67}, "Y's_neighbours_Å": "H 1.03, H 1.06, Sn 2.06", "other_bonds_changed": {"made": {"O–Sn": 2, "O–Zn": 1}, "parted": {"O–Sn(M)": 1, "O–Sn": 1}}, "gap_at_Γ_eV": {"r²SCAN+rVV10": 1.3, "PBE0-D3(BJ)": 3.23}}, "top": {"distances_Å": {"M–X": 2.35, "M–Y": 2.02, "Y–H": 1.25, "X–H": 1.19}, "Bader_charges": {"M": 2.52, "X": -1.3, "Y": -1.3, "H": 0.64}, "other_bonds_changed": {"made": {"O–Sn": 2}, "parted": {"O–Sn(M)": 1, "O–Sn": 1}}, "gap_at_Γ_eV": {"r²SCAN+rVV10": 1.35, "PBE0-D3(BJ)": 3.28}}, "products": {"distances_Å": {"M–X": 2.21, "M–Y": 2.03, "Y–H": 2.32, "X–H": 1.06}, "Bader_charges": {"M": 2.53, "X": -1.31, "Y": -1.29, "H": 0.65}, "Y's_neighbours_Å": "H 0.99, Sn 2.03, Zn 2.21, Zn 2.31", "other_bonds_changed": {"made": {"O–Sn": 2}, "parted": {"O–Sn(M)": 1, "O–Sn": 1}}, "gap_at_Γ_eV": {"r²SCAN+rVV10": 1.34, "PBE0-D3(BJ)": 3.26}}, "atoms_about_M_at_the_top_Å": "Sn(M) 0.00 0.00 0.00; O -0.25 1.89 0.54; O -1.28 -0.78 1.34; O(Y) 1.20 -1.63 0.07; O -1.02 -1.12 -1.36; O 1.14 1.03 -1.52; H(H) 2.05 -0.82 0.49; O(X) 2.12 0.25 0.99; H 1.18 -2.22 -0.75; O 0.25 0.68 3.21; Sn 2.87 1.62 -0.27; Zn 1.68 -0.53 2.87; O 1.36 -2.49 2.63; O 1.01 -3.38 -1.67; Zn -0.05 -3.64 1.83; O 4.06 0.44 -1.34; O 3.65 -2.41 0.78; Zn 2.47 -3.90 0.00", "rates": {"25 °C": {"log10_prefactor_per_s": 14.2, "log10_rate_once_there_per_s": 1.4, "log10_rate_at_1_bar_per_s": 0.9, "its_range_over_the_methods": [-4.1, 0.9], "free_energy_of_reaction_eV": 0.41}, "400 °C": {"log10_prefactor_per_s": 13.7, "log10_rate_once_there_per_s": 8.1, "log10_rate_at_1_bar_per_s": 2.9, "its_range_over_the_methods": [0.6, 2.9], "free_energy_of_reaction_eV": 1.09}, "900 °C": {"log10_prefactor_per_s": 13.6, "log10_rate_once_there_per_s": 10.4, "log10_rate_at_1_bar_per_s": 3.6, "its_range_over_the_methods": [2.3, 3.6], "free_energy_of_reaction_eV": 1.95}}}}], "run_times": ["a relaxation of the film alone, in VASP, with no result: 4,453 s on 16 vCPUs (Intel Xeon).", "r²SCAN+rVV10 relaxation of the film alone, in VASP, 2 runs (105 atoms): 911 to 3,166 s each on 16 vCPUs (AMD EPYC).", "a search for the reaction's paths with the learned potential PET-MAD and D3(BJ), 2 runs (108 atoms): 7,174 to 8,010 s each on 8 vCPUs (AMD EPYC).", "r²SCAN+rVV10 search for the saddle and its two sides, in VASP, with the learned potential PET-MAD choosing the steps, 8 runs (108 atoms): 1,460 to 29,223 s each on 16 vCPUs (AMD EPYC, Intel Xeon).", "r²SCAN+rVV10 relaxation of the products, in VASP, with the learned potential PET-MAD choosing the steps, 9 runs (108 atoms): 460 to 6,787 s each on 16 vCPUs (AMD EPYC, Intel Xeon).", "r²SCAN+rVV10 relaxation of the film once the gas is taken out, in VASP, with the learned potential PET-MAD choosing the steps, 6 runs (105 atoms): 1,236 to 4,563 s each on 16 vCPUs (AMD EPYC, Intel Xeon).", "a search for the molecule's other poses with the learned potential PET-MAD and D3(BJ), 3 runs (108 atoms): 97 to 124 s each on 4 vCPUs (AMD EPYC).", "single points in r²SCAN+rVV10, then rev-vdW-DF2, then r²SCAN, then PBE0-D3(BJ), in VASP, 14 runs (3 to 108 atoms): 158 to 11,954 s each on 16 vCPUs (AMD EPYC, Intel Xeon).", "r²SCAN+rVV10 vibrations of the reacting atoms, by finite differences, in VASP, 16 runs (105 to 108 atoms): 1,775 to 13,210 s each on 16 vCPUs (AMD EPYC, Intel Xeon).", "r²SCAN+rVV10 single points with no spin, opposed spins and as a triplet, in VASP, 8 runs (108 atoms): 1,888 to 6,529 s each on 16 vCPUs (AMD EPYC, Intel Xeon).", "r²SCAN+rVV10 relaxation and vibrations of the free gas, in VASP (3 atoms): 507 s on 16 vCPUs (Intel Xeon)."]}